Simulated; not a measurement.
{"formula": "ZnTa2O6", "space_group": "Pbcn", "property": "refractive index and optical absorption", "method": {"name": "r²SCAN by independent particles, moved to HSE06's gap, without excitons, local fields, phonons or spin–orbit coupling", "program": "dft", "known_error": "In our tests on 54 crystals with direct gaps over 1.2 eV, it missed the refractive index measured below the gap by 3% on average, while Abbe numbers were about a quarter too high, and absorption near the edge was often only half the measured."}, "notes": ["The onsets share the error of HSE06's gap. In our tests on 35 oxides of early transition metals to which it gave over 4 eV, HSE06's gap was always wider than the measured one, mostly an edge of absorption, by 1.0 eV on average.", "Coordinates of k are in the reciprocal axes of the conventional cell.", "The remaining notes are on the crystal's structure and ground state.", "In a wide-gap oxide of Ti, V, Nb, Ta, Mo or W, the gap in r²SCAN is typically 0 to 15% below the measured edge of absorption, by our tests."], "caution": "Some of these results are doubtful; see the notes after them.", "structure": {"cell": {"a": 4.707, "b": 17.119, "c": 5.059}, "sites": [["Zn", "4c", 0, 0.1022, 0.25], ["Ta", "4c", 0, 0.444, 0.25], ["Ta", "4c", 0, 0.7802, 0.25], ["O", "8d", 0.2188, 0.4646, 0.5719], ["O", "8d", 0.2299, 0.1286, 0.5987], ["O", "8d", 0.239, 0.2106, 0.0738]], "relaxed_in": "r²SCAN", "starting_structure": "a measured one from the Crystallography Open Database"}, "values": {"refractive_index_at_long_wavelengths": 2.15, "electronic_permittivity": 4.63, "refractive_index_at_589_nm": 2.2, "refractive_index_at_589_nm_by_polarisation": {"along a": 2.23, "along b": 2.16, "along c": 2.22}, "birefringence_at_long_wavelengths": 0.062, "birefringence_at_589_nm": 0.071, "abbe_number": 31, "onset_of_direct_absorption_at_1_per_μm_eV": 4.93, "onset_above_band_gap_eV": 0.24, "onset_of_direct_absorption_at_10_per_μm_eV": 5.33, "direct_absorption_at_589_nm_per_μm": 0, "efficiency_of_an_ideal_solar_cell_0.5_μm_thick_by_direct_absorption_percent": 0.0}, "ground_state": {"method": "r²SCAN", "program": "dft", "energy_above_hull_meV_per_atom": 0, "magnetic_order": "none"}, "notes_on_the_results": {"notes": ["Every transition is moved up by 1.16 eV, which makes the least direct gap 4.73 eV, as in HSE06. The band gap in HSE06 is 4.69 eV, and without phonons nothing is absorbed between the two.", "The transition across r²SCAN's least direct gap, at a point near k = (0, 0, 0.21), is forbidden or nearly so: its Kane energy 2|p|²/m is under 0.01 eV. The first transition at that point whose mean Kane energy is 1 eV or more lies 1.21 eV higher.", "The polarisations' onsets lie close together: their spread, from where one reaches 1 per μm to where all do, is 0.02 eV.", "Up to 12 eV, the mean ε₂, smoothed, has a peak of 8.0 at 6.5 eV.", "Spin–orbit coupling, which is left out, narrows the least direct gap by 0.06 eV, and may move the onsets by as much."]}, "run_times": {"this_property": ["HSE06 single point with band energies (36 atoms, 18 k-points, bands at 5 k-points): 2.1 min on 16 vCPUs (AMD EPYC).", "r²SCAN single point with independent-particle optics, 2 runs (36 atoms, 50 k-points): 37 s (1 k-point for the optics, 98 empty bands) and 11 min (134 empty bands) on 4 vCPUs (AMD EPYC).", "Together these used 79 vCPU-minutes."]}}